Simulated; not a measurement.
{"formula": "Sr4AgAuN", "space_group": "Cmcm", "property": "relaxed structure and formation energy", "method": {"name": "r²SCAN", "program": "dft", "known_error": "On alloys and other crystals with few anions or none in our tests, it missed measured formation enthalpies by 0.05 eV per atom and volumes by 1.5% on average. Its competing phases and elements may have used any of our builds. Put on one zero, their energies agreed within 0.13 meV per atom in nine of ten, but about one magnetic run in fifty ended in another state."}, "notes": ["A learned potential took the relaxation's first steps, and DFT finished it. No distortion of lower symmetry was looked for, except any that an order of spins or orbitals brings, so the crystal may be unstable against one.", "The values with spin–orbit coupling rest on a further run, with no atom moved. All the others leave it out.", "The hull is built from a list of measured and predicted phases of these elements, in the same method. Most of those were relaxed by a learned potential and then loosely by DFT, which in a few left the potential's cell as it was.", "In our tests the cohesive energies of 22 transition metals missed by 0.4 eV per atom on average, and a compound carries its elements' errors in proportion.", "The states at the Fermi level are averaged over about 0.1 eV.", "A label such as Sr1 counts that element's sites, in the structure's order.", "The formation energy is relative to fcc Sr (ferromagnetic in r²SCAN, unlike the real metal; the moments lower that metal by about 8 meV per Sr atom), fcc Ag, fcc Au and N₂ molecules.", "Our list of phases has no other structure of this formula, so none was compared."], "values": {"formation_energy_eV_per_atom": -0.533, "energy_above_hull_meV_per_atom": 79, "cohesive_energy_eV_per_atom": 3.14, "band_gap_eV": 0.0, "states_at_fermi_level_per_eV_per_atom": 0.44, "unenhanced_sommerfeld_coefficient_mJ_per_K2_per_mol_of_atoms": 1.05, "density_g_per_cm3": 5.28, "volume_Å3_per_atom": 30.08, "magnetic_order": "none", "formation_energy_with_spin_orbit_eV_per_atom": -0.53, "band_gap_with_spin_orbit_eV": 0.0, "states_at_fermi_level_with_spin_orbit_per_eV_per_atom": 0.46, "dimensions_of_bonding": 3, "is_polar": false, "nearest_neighbours_Å": {"Sr–N": 2.57, "Sr–Ag": 3.19, "Sr–Au": 3.21}, "neighbours": {"Sr1": "1 N at 2.66 Å, 3 Au (1 at 3.21 and 2 at 3.66 Å) and 2 Ag at 3.67 Å", "Sr2": "1 N at 2.61 Å, 3 Ag (1 at 3.19 and 2 at 3.65 Å), 4 Sr at 3.66 Å and 2 Au at 3.67 Å", "Sr3": "2 N at 2.57 Å (180° apart), 2 Au at 3.33 Å and 2 Ag at 3.38 Å", "Ag": "9 Sr at 3.19 to 3.67 Å", "Au": "9 Sr at 3.21 to 3.67 Å", "N": "6 Sr (4 at 2.57, 1 at 2.61 and 1 at 2.66 Å) [NSr₆ octahedron]"}, "shortest_distances_of_other_pairs_Å": {"Sr–Sr": 3.62}, "lowest_mixture_of_other_formulas": [{"formula": "Sr2AgAu", "space_group": "Pmc2_1", "share_of_atoms": 0.571, "formation_energy_eV_per_atom": -0.56, "structure_is_from": "OQMD"}, {"formula": "Sr2N", "space_group": "R-3m", "share_of_atoms": 0.429, "formation_energy_eV_per_atom": -0.683, "structure_is_from": "the Materials Project"}], "energy_above_that_mixture_meV_per_atom": 79}, "structure": {"cell": {"a": 7.275, "b": 15.979, "c": 7.244}, "sites": [["Sr", "4c", 0, 0.0834, 0.25], ["Sr", "4c", 0, 0.413, 0.25], ["Sr", "8d", 0.25, 0.25, 0], ["Ag", "4c", 0, 0.6127, 0.25], ["Au", "4c", 0, 0.8825, 0.25], ["N", "4c", 0, 0.2499, 0.25]], "relaxed_in": "r²SCAN", "before_relaxation": {"source": "a calculated one from the Alexandria database", "space_group": "Cmcm", "cell": {"a": 7.306, "b": 16.196, "c": 7.306}, "sites": [["Sr", "4c", 0, 0.084, 0.25], ["Sr", "4c", 0, 0.4123, 0.25], ["Sr", "8d", 0.25, 0.25, 0], ["Ag", "4c", 0, 0.6128, 0.25], ["Au", "4c", 0, 0.8829, 0.25], ["N", "4c", 0, 0.2503, 0.25]]}}, "notes_on_the_results": {"notes": ["No moments survive from a start with parallel spins. The first, coarse run had moments, which died in the relaxation."]}, "run_times": {"relaxation_and_ground_state": ["The learned potential PET-MAD, first guess at the structure, which DFT may not use (14 atoms): 12 s on 4 vCPUs (Intel Xeon).", "r²SCAN single point, 2 runs (14 atoms): 17 s (90 k-points, light settings) and 29 s (36 k-points, spin-polarised) on 4 vCPUs (AMD EPYC).", "r²SCAN single point, 2 runs (14 atoms): 7 s (200 k-points) and 8 s (90 k-points, spin-polarised, light settings) on 16 vCPUs (AMD EPYC).", "r²SCAN relaxation (14 atoms, 90 k-points, spin-polarised, 5 steps): 42 s on 16 vCPUs (AMD EPYC).", "r²SCAN single point with band energies (14 atoms, 120 k-points, bands at 114 k-points): 13 s on 16 vCPUs (AMD EPYC).", "r²SCAN single point with density of states (14 atoms, 48 k-points, 384-point k-mesh for the density of states): 32 s on 16 vCPUs (Intel Xeon).", "r²SCAN+SOC single point with density of states (14 atoms, 48 k-points, 384-point k-mesh for the density of states): 36 s on 16 vCPUs (AMD EPYC).", "Together these used 41 vCPU-minutes."]}}